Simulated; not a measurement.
{"step": "Si3H8* → SiH3SiH2* + SiH3*", "covered_by": "CH3*, 6 in the cell, or 3.8 a nm²", "face": "PtSi(011)", "about": "Part of a network of reactions for the thermal atomic layer deposition of PtSi on itself. The slab was cut from the crystal at rev-vdW-DF2's lattice (a = 5.657, b = 3.626, c = 5.967 Å), and is 8.2 Å thick, with its lowest 50% of atoms held and Si outermost. In rev-vdW-DF2 it had the lowest surface energy of 37 endings of 9 low-index faces that aren't polar, each in its smallest cell, at chemical potentials midway between those of the film's equilibria with its two neighbouring solids. In rev-vdW-DF2's tests of this slab with Cl, CO and an adatom, a finer k-mesh than the energies' moved an energy of adsorption by up to 0.02 eV (1.4%), and more held layers by 0.11 eV (9.7%), where the percentages are of those energies' mean size.", "method": "Plane-wave PAW DFT in our DFT code. rev-vdW-DF2 made the structures and vibrations, from starts that learned potentials proposed, and r²SCAN+rVV10, optB88-vdW and RPBE are single points on those structures. optB88-vdW is close kin to rev-vdW-DF2, so their agreement shows little. RPBE has no dispersion, so it binds large fragments too weakly, to the slab and to each other. A star marks what is adsorbed. Energies are electronic, with no zero-point energy unless they say so. PET-MAD ran with D3 dispersion. The slab is Pt48Si48, with its lowest 48 atoms held, in a cell of 1.58 nm² by 27.5 Å, with a dipole correction. Its k-mesh is 2×2 shifted for structures and 2×2 shifted for energies, which are extrapolated from a Gaussian smearing of 0.2 eV. Each energy had a search for lower electronic states. rev-vdW-DF2's also tested for a magnet, and the other methods have spin only where it found one. In a bond or a structure the slab's atoms are marked (s) and the layer's (l), and z is from the slab's highest atom under the layer alone. Atoms count as bonded within 1.22 times the sum of their covalent radii plus 0.1 Å, and hollows of different stacking aren't told apart. Wavenumbers are with the slab held still, so by the reduced mass the stretch of a bond to one of its atoms is too low, by up to about half where that atom is much the lighter. The layer is held still too, so the stretch of a heavy atom's bond to one of its light atoms can be several times too low. The layer's copies are spectators, and whatever the equation names is added to them. Every structure has that same count, which stay whole on the slab but are arranged anew, and its energy is taken against the layer alone, as its own search arranged it, which needn't be the lowest way. What is added can squeeze the spectators into the rest of a small cell, which can cost more than on a wide face at this coverage. Only a metal atom that is added, bare or in a complex, may bond to spectators, and not if one of its ligands is their like. Any other bond to one counts as another species, and so as another step. Whether such a layer would form, or last at a process's temperature, isn't tested here. Each reactant and product is at its lowest found, in a cell of its own with the whole layer. But Si3H8* was sought by landing the free molecule, so a lower form may lie behind a barrier. A path may pass through such a form, and the values still count from the given one.", "the_layer_alone_in_rev-vdW-DF2": {"copies_by_their_bonds": {"C to 1 Si": 6}}, "search": "The learned potential PET-MAD began 18 scans and 40 guesses with the bonds half made, tried tops in 112 further arrangements of the spectators, and refined the lowest. A further search put DFT's top on the clean face among the spectators. DFT tried only the lowest few paths, and a lower one may exist. Moves between sites, of the spectators too, are taken to be faster than the step.", "known_errors": ["Against 15 barriers of small molecules on Ru, Rh, Ir and NiAl, derived from measurements (three are those of functionals that match molecular beams, one of them RPBE), the mean absolute error was 0.41 eV (46% of the mean size) in rev-vdW-DF2, 0.50 (55%) in r²SCAN+rVV10, 0.35 (39%) in optB88-vdW and 0.16 (18%) in RPBE. On average rev-vdW-DF2 put the 7 from the gas 0.56 eV (77%) too low, the 5 splittings on the surface 0.29 eV (31%) too low and the 3 recombinations 0.28 eV (22%) too high. In rev-vdW-DF2, 29 differences between them of over 0.2 eV (0.87 on average) were 58% off, and 86% had the right sign. So rev-vdW-DF2 missed our pass mark (0.2 eV and 25%, with differences under 50% off and 85% right in sign). RPBE met it. Trends between faces are barely tested. No measured case had a halogen, a precursor or a large ligand, or was on Mo or a silicide.", "That check is of clean faces. Among spectators only two values were checked, water's binding among O on Ru and CO's barrier to burning among O on Rh (with 0.44 of a layer, against the measured 0.5), and the mean absolute error was 0.18 eV (20% of the mean size) in rev-vdW-DF2, 0.33 (37%) in r²SCAN+rVV10, 0.18 (21%) in optB88-vdW and 0.27 (30%) in RPBE. These are too few for a pass.", "A lower arrangement may exist. A fragment that is no step's reactant has seldom had such a start.", "Of 161 random states and tops on covered faces, a search twice as long from another seed found one lower by over 0.1 eV for 29 (18%), by 1.12 eV at most, and only a higher one for 25. It found one for 1 of the 2 that had none.", "In 14 random cases with no spin in the narrower cells, VASP's r²SCAN+rVV10 gave the saddles' heights over their two ends within 0.008 eV of this program's on average (1.0% of their mean size), and 0.04 eV at worst."], "outcome": "The top is a saddle that was converged on DFT's forces, with a negative curvature along its mode. DFT relaxations from its two sides gave the structures before and after it. Those could stop at 0.05 eV/Å, so either may be a shelf and no true minimum.", "top_above_the_reactants_eV": {"covered": {"rev-vdW-DF2": 0.6, "r²SCAN+rVV10": 0.54, "optB88-vdW": 0.69, "RPBE": 0.93, "range": "0.39 eV, 57% of their mean size (0.15 eV without RPBE)"}, "clean": {"rev-vdW-DF2": 0.59, "r²SCAN+rVV10": 0.54, "optB88-vdW": 0.68, "RPBE": 0.85}}, "top_above_the_free_molecule_eV": {"covered": {"rev-vdW-DF2": 0.07, "r²SCAN+rVV10": -0.01, "optB88-vdW": 0.01, "RPBE": 1.26, "range": "1.27 eV, 376% of their mean size (0.08 eV without RPBE)", "signs": "too near zero to tell"}, "clean": {"rev-vdW-DF2": 0.11, "r²SCAN+rVV10": 0.02, "optB88-vdW": 0.09, "RPBE": 1.15}}, "top_above_the_products_eV": {"covered": {"rev-vdW-DF2": 2.07, "r²SCAN+rVV10": 2.27, "optB88-vdW": 2.1, "RPBE": 2.15, "range": "0.20 eV, 9% of their mean size (0.20 eV without RPBE)"}, "clean": {"rev-vdW-DF2": 2.16, "r²SCAN+rVV10": 2.4, "optB88-vdW": 2.2, "RPBE": 2.37}}, "reaction_energy_eV": {"covered": {"rev-vdW-DF2": -1.46, "r²SCAN+rVV10": -1.74, "optB88-vdW": -1.41, "RPBE": -1.22, "range": "0.52 eV, 36% of their mean size (0.33 eV without RPBE)", "signs": "agree"}, "clean": {"rev-vdW-DF2": -1.57, "r²SCAN+rVV10": -1.86, "optB88-vdW": -1.52, "RPBE": -1.52}}, "rise_of_the_top_from_the_clean_face_eV": {"rev-vdW-DF2": -0.03, "r²SCAN+rVV10": -0.03, "optB88-vdW": -0.08, "RPBE": 0.12, "range": "0.20 eV, of values near zero (0.05 eV without RPBE)", "signs": "differ, but only by RPBE's"}, "rates": {"about": "By transition-state theory, at kT/h over the highest in free energy of the top and the two sides, with no tunnelling, diffusion or count of equivalent paths. Where two fragments meet, a constant is per site, and is to be multiplied by both coverages. The adsorbate's atoms vibrate harmonically on a rigid slab, with imaginary modes and those under 50 cm⁻¹ raised to that, which understates the entropy of what is loosely bound. They leave out the layer's own vibrations and the entropy of its arrangements.", "°C": [200, 300, 400], "forward": {"rev-vdW-DF2_zero_point_change_to_the_top_eV": -0.04, "rev-vdW-DF2_prefactor_over_the_top_at_300_°C_per_s": "4.0e+11", "log10_rate_constant_per_s": {"rev-vdW-DF2": [5.6, 6.7, 7.4], "r²SCAN+rVV10": [6.3, 7.3, 7.9], "optB88-vdW": [4.7, 5.9, 6.7], "RPBE": [2.1, 3.8, 4.9], "range": [4.2, 3.5, 3.0], "range_without_RPBE": [1.6, 1.4, 1.2]}}, "backward": {"rev-vdW-DF2_zero_point_change_to_the_top_eV": -0.04, "rev-vdW-DF2_prefactor_over_the_top_at_300_°C_per_s": "2.2e+12", "log10_rate_constant_per_s": {"rev-vdW-DF2": [-9.3, -5.5, -2.8], "r²SCAN+rVV10": [-11.4, -7.3, -4.3], "optB88-vdW": [-9.6, -5.8, -3.1], "RPBE": [-10.2, -6.2, -3.4], "range": [2.1, 1.8, 1.5], "range_without_RPBE": [2.1, 1.8, 1.5]}}, "from_the_gas": {"about": "Of an ideal gas that is trapped at every collision, and then either leaves or takes this step, on 15 sites a nm². It assumes a free way to where the path begins, which may be a ready hole in the layer, so the real chance may be orders of magnitude lower.", "collisions_per_site_and_s_at_10_Pa": [8400.0, 7600.0, 7000.0], "log10_chance_per_collision_if_the_way_in_is_free": {"rev-vdW-DF2": [-5.7, -5.4, -5.2], "r²SCAN+rVV10": [-4.8, -4.7, -4.6], "optB88-vdW": [-5.1, -4.9, -4.8], "RPBE": [-18.4, -15.9, -14.1], "range": [13.6, 11.2, 9.5], "range_without_RPBE": [0.9, 0.7, 0.6]}}}, "in_rev-vdW-DF2": {"apart": {"Si3H8*": "it lies clear of the slab", "SiH3SiH2*": "Si to 1 Si", "SiH3*": "Si to 1 Si"}, "along_the_path": {"before": {"eV_against_the_top_on_the_structures_mesh": -0.46, "parting_Si1–Si5_Å": 2.35, "bonded": "it lies clear of the slab"}, "top": {"eV_against_the_top_on_the_structures_mesh": 0.0, "parting_Si1–Si5_Å": 2.57, "bonded": "Si to 1 Si"}, "after": {"eV_against_the_top_on_the_structures_mesh": -1.43, "parting_Si1–Si5_Å": 3.81, "bonded": "Si to 1 Pt; Si to 1 Si"}}, "at_the_top": {"bonds_to_the_slab_Å": {"Si5–Si(s)": [2.47]}, "own_bonds_Å": {"Si1–H2": 1.49, "Si1–H3": 1.49, "Si1–H4": 1.5, "Si1–Si5": 2.57, "Si5–H6": 1.54, "Si5–H7": 1.51, "Si5–Si8": 2.37, "Si8–H9": 1.49, "Si8–H10": 1.5, "Si8–H11": 1.49}, "bader_charge_e": -0.02, "bader_charges_e": {"Si1": 1.93, "Si5": 1.23, "Si8": 1.92}, "work_function_eV": {"the_layer_alone": 4.23, "with_it": 4.37}, "wavenumbers_cm-1": "131i 39 59 85 91 126 134 150 241 252 354 359 392 400 482 508 604 647 756 834 885 903 906 913 921 1822 2051 2092 2125 2139 2151 2159 2162", "to_the_nearest_spectators_Å": ["H11–H(l) 2.83", "Si1–H(l) 3.18", "Si8–H(l) 3.18"], "structure_Å": "Si1 0.00 0.00 2.59; H2 -0.19 -1.46 2.32; H3 1.30 0.45 2.02; H4 0.02 0.23 4.07; Si5 -2.09 1.43 2.19; H6 -3.23 2.25 1.56; H7 -1.47 2.46 3.11; Si8 -3.33 -0.15 3.46; H9 -2.45 -1.00 4.32; H10 -4.28 0.60 4.34; H11 -4.12 -1.05 2.57; Si(s) -1.18 1.05 -0.07; H(l) -4.45 -3.84 2.20; H(l) 0.79 3.08 2.35; H(l) -5.98 1.00 2.14"}}, "notes": ["In RPBE the reactant lies above the free molecule at this structure, so barriers and rates from that state mean little there."], "run_times": ["a search for a fragment's layers with the learned potential PET-MAD (176 atoms): 6,573 s on 16 vCPUs (AMD EPYC).", "anneals by molecular dynamics, and relaxations with a learned potential, and not DFT (120 atoms): 118 s on one shared H100.", "relaxations with a learned potential, and not DFT (120 atoms): 1 s on one shared H100.", "rev-vdW-DF2 relaxation of a slab in our DFT code, 4 runs (120 atoms): 216 to 423 s each on 16 vCPUs (AMD EPYC).", "rev-vdW-DF2 single point on a slab in our DFT code, with a search for lower electronic states, 4 runs (120 to 131 atoms): 54 to 1,581 s each on 16 vCPUs (AMD EPYC, Intel Xeon).", "a search for a fragment's poses with the learned potential PET-MAD (107 atoms): 632 s on 16 vCPUs (AMD EPYC).", "a search for a step's saddles with the learned potential PET-MAD, 3 runs (107 to 131 atoms): 1,352 to 4,159 s each on 16 vCPUs (AMD EPYC, Intel Xeon).", "a search for a fragment's poses among spectators with the learned potential PET-MAD (131 atoms): 441 s on 16 vCPUs (Intel Xeon).", "rev-vdW-DF2 search for a saddle and its ends in our DFT code, with the learned potential PET-MAD choosing the steps, 2 runs (131 atoms): 1,360 to 4,350 s each on 16 vCPUs (Intel Xeon).", "r²SCAN+rVV10 single point on a slab in our DFT code, with a search for lower electronic states, 2 runs (120 to 131 atoms): 208 to 234 s each on 16 vCPUs (AMD EPYC, Intel Xeon).", "optB88-vdW single point on a slab in our DFT code, with a search for lower electronic states, 2 runs (120 to 131 atoms): 77 to 152 s each on 16 vCPUs (Intel Xeon).", "RPBE single point on a slab in our DFT code, with a search for lower electronic states, 2 runs (120 to 131 atoms): 38 to 59 s each on 16 vCPUs (AMD EPYC, Intel Xeon).", "rev-vdW-DF2 force constants of an adsorbate by finite differences in our DFT code, 2 runs (131 atoms): 564 to 998 s each on 16 vCPUs (AMD EPYC, Intel Xeon)."]}